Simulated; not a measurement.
{"formula": "RbTiP2O7", "space_group": "P2_1/c", "property": "magnetic ground state among collinear orders", "method": {"name": "r²SCAN+U (U = 1.4 eV on Ti)", "program": "dft", "known_error": "On oxides and halides with a U in our tests, it told rightly whether a magnet has a net moment or is an antiferromagnet in 158 of 184, missed measured ordered moments by 0.3 μB on average, and gave an order to 10 of 11 that really have none. Its competing phases and elements may have used any of our builds. Put on one zero, their energies agreed within 0.13 meV per atom in nine of ten, but about one magnetic run in fifty ended in another state."}, "notes": ["The moments are spins alone, and a site's is that within a sphere whose radius is about 0.4 of its atom's shortest bond.", "A U can give moments to a compound with one d electron that really has none, as it does the metal SrVO₃, and VO₂, whose ions really pair."], "caution": "Some of these results are doubtful; see the notes after them.", "values": {"magnetic_order": "ferromagnetic", "kind_of_order_is_decided_in_this_method": false, "net_moment_μB_per_formula_unit": 1.0, "magnetisation_T": 0.075, "site_moments_μB": {"Ti": 0.71}, "list_of_orders": [{"order": "spins opposed in all of the Ti–Ti pairs at 5.17 Å, all at 5.22 Å and none at 5.25 Å", "energy_meV_per_magnetic_atom": -0.1}, {"order": "spins opposed in none of the Ti–Ti pairs at 5.17 Å, none at 5.22 Å and all at 5.25 Å", "energy_meV_per_magnetic_atom": -0.1}, {"order": "parallel spins", "energy_meV_per_magnetic_atom": 0}, {"order": "spins opposed in half of the Ti–Ti pairs at 5.17 Å, none at 5.22 Å and none at 5.25 Å", "energy_meV_per_magnetic_atom": 0.1}]}, "structure": {"cell": {"a": 7.55, "b": 10.335, "c": 8.282, "beta": 105.6}, "sites": [["Rb", "4e", 0.1879, 0.1825, 0.0538], ["Ti", "4e", 0.2362, 0.6005, 0.2594], ["P", "4e", 0.1328, 0.5976, 0.8287], ["P", "4e", 0.438, 0.6361, 0.687], ["O", "4e", -0.002, 0.5016, 0.2735], ["O", "4e", 0.0832, 0.7333, 0.7603], ["O", "4e", 0.1494, 0.5893, 0.0141], ["O", "4e", 0.3234, 0.6069, 0.5094], ["O", "4e", 0.3335, 0.5624, 0.8075], ["O", "4e", 0.371, 0.0785, 0.7722], ["O", "4e", 0.4469, 0.7209, 0.2312]], "relaxed_in": "r²SCAN+U (U = 1.4 eV on Ti)", "starting_structure": "a calculated one from the Materials Project"}, "ground_state": {"method": "r²SCAN+U", "program": "dft", "energy_above_hull_meV_per_atom": 0}, "notes_on_the_results": {"notes": ["By their coarse meshes of k-points, the list's energies can be several meV off.", "The lowest orders that were compared lie within 1 meV per magnetic atom of each other, so in this method the crystal would order only below about 10 K, if at all, unless other pairs of spins couple more strongly.", "The magnetic order is undecided, since the lowest states are too close to rank with confidence. One of them has opposed spins and no net moment, and the values are for another.", "No state is clearly lower than this one, of those found from 14 collinear starts. The list's distances and energies, per Ti, are from rougher runs with fewer k-points, on the structure relaxed from parallel spins. With the full k-points, and relaxed only where that promised a gain, the best other state lies 0.1 meV per Ti lower. That is so slight that parallel spins are shown by convention. The gap depends on the order: in r²SCAN+U and on the same k-points, another state, with opposed spins and no net moment, has a gap that is 0.20 eV wider. The list leaves out further states, from +0.1 up.", "The electrons with a U may settle in several states, and this is the lowest that a search found in this cell."]}}